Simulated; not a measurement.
{"material": "amorphous Al₀.₅Hf₀.₅O₁.₅N₀.₁₇ on GaN", "family": "amorphous insulators on GaN and silicon carbide", "design": {"channel": "GaN", "host": "Al", "guest": "Hf", "share": 0.5, "nitrogen": 0.1}, "what": "one periodic stack of amorphous Al₀.₅Hf₀.₅O₁.₅N₀.₁₇ and GaN(0001), with two interfaces", "formula": "Al22Ga120Hf22H18N128O74", "method": "Quenched from the melt with the learned potential PET-MAD, and partly relaxed in r²SCAN with the channel's inner planes held. The barriers use this stack's line-up, HSE06 edges for the channel, and dielectric-dependent PBE0 edges for the vibrating glass. The channel is two mirrored halves, whose backs are capped with hydrogen and face each other across a gap.", "check_against_measurements": {"summary": "Barriers for holes were compared with 18 photoemission values from three groups, mostly of simple oxides on GaN. A change of insulator within one group's values was 0.63 eV off, against 1.03 eV for predicting no change, but among the metal oxides alone it was hardly better than predicting no change. Barriers for electrons failed the same check (1.6 eV off, no better than no change), and oxynitrides, the interface's own dipole and the other properties are unchecked.", "properties": {"barrier for holes": {"bar": "missed, with an error in a change of 0.63 eV, where 0.5 was allowed and predicting no change gives 1.03", "least_change_taken_as_resolved": "0.65 eV"}}, "failed": {"barrier for electrons": "an error in a change of 1.63 eV, against a bar of 0.50 and 1.60 for predicting no change"}}, "known_limit": "Against 12 measured cases on GaN and SiC, ten of this method's conduction edges were within about 0.8 eV, as often high as low. MgO's was about 3 eV too low, and that of an oxide of Al and Ti 1.5 eV too high. So a change in the barrier for electrons between insulators was no better than predicting none.", "caveats": ["By our own rule, a cell is partly crystallised if its cations' strongest Bragg peak is over half a perfect crystal's. Glassy ones have 0.15 to 0.4 of it, and some lie between.", "The hybrid's gaps of these glasses can miss those of real films by about 2 eV either way. Silica's is 9.9 eV against a measured 8.9 (Afanas'ev and Stesmans, 2000), and MgO's barriers on GaN are 2.3 eV for holes and 0.1 for electrons, against a measured 1.2 and 2.8 (Supardan and colleagues, 2019)."], "against_photoemission": "This very pair wasn't compared. In the check's Al₂O₃ on GaN, the insulator's conduction edge over the channel's valence edge is 0.13 eV above the median of 3 series of measurements (whose values span 0.8 eV), and the barrier for holes is within 0.1 eV of the median of 2 series of measurements (whose values span 0.8 eV). In the check's Al₀.₆₄Ti₀.₃₆O₁.₆₈ on GaN, the insulator's conduction edge over the channel's valence edge is 1.55 eV above one group's measured value, and the barrier for holes is 0.66 eV above one group's measured value. In the check's HfO₂ on GaN, the barrier for holes is 0.31 eV above the median of 2 series of measurements (whose values span 1.3 eV). Nitrogen moves the valence edge, and this design may miss by another amount.", "quench_ps": 13.8, "partly_crystallised": false, "strongest_bragg_peak_of_the_cations": 0.175, "barriers_ev": {"electrons": 1.789, "holes": 0.802}, "r2scan_gap_at_one_k_point_ev": 1.993, "largest_force_left_ev_angstrom": 0.116, "structure_from_learned_potential": {"lattice_angstrom": [[9.567, 5.524, 0.0], [-9.567, 5.524, 0.0], [0.0, 0.0, 46.137]], "sites_fractional": [["Ga", 0.9999, 0.502, 0.6039], ["Ga", 0.1653, 0.8338, 0.6076], ["Ga", 0.0001, 0.0018, 0.6081], ["Ga", 0.1669, 0.3329, 0.6072], ["Ga", 0.3315, 0.6628, 0.6088], ["Ga", 0.3336, 0.1659, 0.6066], ["Ga", 0.4992, 0.4996, 0.6087], ["Ga", 0.6582, 0.8307, 0.6119], ["Ga", 0.5, 0.9994, 0.6065], ["Ga", 0.6679, 0.3366, 0.6069], ["Ga", 0.8348, 0.6714, 0.6092], ["Ga", 0.8343, 0.1654, 0.6055], ["N", 0.1696, 0.6696, 0.5939], ["N", 0.3311, 0.9986, 0.5933], ["N", 0.1658, 0.1662, 0.5935], ["N", 0.3344, 0.4998, 0.5942], ["N", 0.4953, 0.8295, 0.5941], ["N", 0.4999, 0.3343, 0.5943], ["N", 0.6656, 0.6676, 0.5957], ["N", 0.8294, 0.9943, 0.5947], ["N", 0.6672, 0.1688, 0.5937], ["N", 0.8333, 0.5056, 0.5932], ["N", 0.9997, 0.8348, 0.5946], ["N", 0.0019, 0.3341, 0.593], ["Ga", 0.1685, 0.6681, 0.5515], ["Ga", 0.3329, 0.9996, 0.5514], ["Ga", 0.1662, 0.1663, 0.5516], ["Ga", 0.3338, 0.5003, 0.5519], ["Ga", 0.4999, 0.8323, 0.5522], ["Ga", 0.4999, 0.3338, 0.5518], ["Ga", 0.6667, 0.6674, 0.5529], ["Ga", 0.8322, 0.9978, 0.5523], ["Ga", 0.6665, 0.167, 0.5515], ["Ga", 0.8328, 0.5013, 0.5513], ["Ga", 0.9998, 0.8334, 0.552], ["Ga", 0.0007, 0.333, 0.551], ["N", 0.0, 0.5, 0.538], ["N", 0.1667, 0.8333, 0.538], ["N", 0.0, 0.0, 0.538], ["N", 0.1667, 0.3333, 0.538], ["N", 0.3333, 0.6667, 0.538], ["N", 0.3333, 0.1667, 0.538], ["N", 0.5, 0.5, 0.538], ["N", 0.6667, 0.8333, 0.538], ["N", 0.5, 0.0, 0.538], ["N", 0.6667, 0.3333, 0.538], ["N", 0.8333, 0.6667, 0.538], ["N", 0.8333, 0.1667, 0.538], ["Ga", 0.0, 0.5, 0.4955], ["Ga", 0.1667, 0.8333, 0.4955], ["Ga", 0.0, 0.0, 0.4955], ["Ga", 0.1667, 0.3333, 0.4955], ["Ga", 0.3333, 0.6667, 0.4955], ["Ga", 0.3333, 0.1667, 0.4955], ["Ga", 0.5, 0.5, 0.4955], ["Ga", 0.6667, 0.8333, 0.4955], ["Ga", 0.5, 0.0, 0.4955], ["Ga", 0.6667, 0.3333, 0.4955], ["Ga", 0.8333, 0.6667, 0.4955], ["Ga", 0.8333, 0.1667, 0.4955], ["N", 0.1667, 0.6667, 0.4817], ["N", 0.3333, 1.0, 0.4817], ["N", 0.1667, 0.1667, 0.4817], ["N", 0.3333, 0.5, 0.4817], ["N", 0.5, 0.8333, 0.4817], ["N", 0.5, 0.3333, 0.4817], ["N", 0.6667, 0.6667, 0.4817], ["N", 0.8333, 1.0, 0.4817], ["N", 0.6667, 0.1667, 0.4817], ["N", 0.8333, 0.5, 0.4817], ["N", 0.0, 0.8333, 0.4817], ["N", 1.0, 0.3333, 0.4817], ["Ga", 0.1667, 0.6667, 0.4393], ["Ga", 0.3333, 1.0, 0.4393], ["Ga", 0.1667, 0.1667, 0.4393], ["Ga", 0.3333, 0.5, 0.4393], ["Ga", 0.5, 0.8333, 0.4393], ["Ga", 0.5, 0.3333, 0.4393], ["Ga", 0.6667, 0.6667, 0.4393], ["Ga", 0.8333, 1.0, 0.4393], ["Ga", 0.6667, 0.1667, 0.4393], ["Ga", 0.8333, 0.5, 0.4393], ["Ga", 0.0, 0.8333, 0.4393], ["Ga", 1.0, 0.3333, 0.4393], ["N", 0.0, 0.5, 0.4254], ["N", 0.1667, 0.8333, 0.4254], ["N", 0.0, 0.0, 0.4254], ["N", 0.1667, 0.3333, 0.4254], ["N", 0.3333, 0.6667, 0.4254], ["N", 0.3333, 0.1667, 0.4254], ["N", 0.5, 0.5, 0.4254], ["N", 0.6667, 0.8333, 0.4254], ["N", 0.5, 0.0, 0.4254], ["N", 0.6667, 0.3333, 0.4254], ["N", 0.8333, 0.6667, 0.4254], ["N", 0.8333, 0.1667, 0.4254], ["Ga", 0.0, 0.5, 0.383], ["Ga", 0.1667, 0.8333, 0.383], ["Ga", 0.0, 0.0, 0.383], ["Ga", 0.1667, 0.3333, 0.383], ["Ga", 0.3333, 0.6667, 0.383], ["Ga", 0.3333, 0.1667, 0.383], ["Ga", 0.5, 0.5, 0.383], ["Ga", 0.6667, 0.8333, 0.383], ["Ga", 0.5, 0.0, 0.383], ["Ga", 0.6667, 0.3333, 0.383], ["Ga", 0.8333, 0.6667, 0.383], ["Ga", 0.8333, 0.1667, 0.383], ["N", 0.1667, 0.6667, 0.3691], ["N", 0.3333, 1.0, 0.3691], ["N", 0.1667, 0.1667, 0.3691], ["N", 0.3333, 0.5, 0.3691], ["N", 0.5, 0.8333, 0.3691], ["N", 0.5, 0.3333, 0.3691], ["N", 0.6667, 0.6667, 0.3691], ["N", 0.8333, 1.0, 0.3691], ["N", 0.6667, 0.1667, 0.3691], ["N", 0.8333, 0.5, 0.3691], ["N", 0.0, 0.8333, 0.3691], ["N", 1.0, 0.3333, 0.3691], ["H", 0.3333, 1.0, 0.347], ["H", 0.1667, 0.1667, 0.347], ["H", 0.3333, 0.5, 0.347], ["H", 0.5, 0.8333, 0.347], ["H", 0.6667, 0.6667, 0.347], ["H", 0.6667, 0.1667, 0.347], ["H", 0.8333, 0.5, 0.347], ["H", 0.0, 0.8333, 0.347], ["H", 1.0, 0.3333, 0.347], ["Ga", 0.0033, 0.5001, 0.0009], ["Ga", 0.1691, 0.836, 0.0015], ["Ga", 0.0079, 0.0075, 0.9977], ["Ga", 0.1742, 0.3339, 0.0004], ["Ga", 0.3305, 0.6644, 0.0008], ["Ga", 0.334, 0.167, 0.9986], ["Ga", 0.5005, 0.5059, 0.0018], ["Ga", 0.6678, 0.8407, 0.0034], ["Ga", 0.4972, 0.0041, 0.9999], ["Ga", 0.6698, 0.344, 0.998], ["Ga", 0.8357, 0.6705, 0.0013], ["Ga", 0.832, 0.166, 0.0007], ["N", 0.1657, 0.6669, 0.0148], ["N", 0.3347, 0.0034, 0.0148], ["N", 0.1715, 0.1682, 0.0148], ["N", 0.3346, 0.5028, 0.0157], ["N", 0.4967, 0.8358, 0.0138], ["N", 0.502, 0.3373, 0.0123], ["N", 0.6691, 0.6726, 0.0151], ["N", 0.8387, 0.0048, 0.0139], ["N", 0.6666, 0.173, 0.013], ["N", 0.8367, 0.5036, 0.0141], ["N", 0.002, 0.8381, 0.0132], ["N", 0.0024, 0.331, 0.0131], ["Ga", 0.1665, 0.6666, 0.0567], ["Ga", 0.3338, 0.001, 0.0565], ["Ga", 0.1675, 0.1665, 0.0562], ["Ga", 0.3332, 0.5001, 0.057], ["Ga", 0.4987, 0.8335, 0.0564], ["Ga", 0.5, 0.333, 0.0556], ["Ga", 0.667, 0.6671, 0.057], ["Ga", 0.8356, 0.0014, 0.0564], ["Ga", 0.6664, 0.1678, 0.0558], ["Ga", 0.8335, 0.5, 0.0563], ["Ga", 0.0005, 0.8348, 0.0559], ["Ga", 0.0009, 0.3329, 0.056], ["N", 0.0, 0.5, 0.0702], ["N", 0.1667, 0.8333, 0.0702], ["N", 0.0, 0.0, 0.0702], ["N", 0.1667, 0.3333, 0.0702], ["N", 0.3333, 0.6667, 0.0702], ["N", 0.3333, 0.1667, 0.0702], ["N", 0.5, 0.5, 0.0702], ["N", 0.6667, 0.8333, 0.0702], ["N", 0.5, 0.0, 0.0702], ["N", 0.6667, 0.3333, 0.0702], ["N", 0.8333, 0.6667, 0.0702], ["N", 0.8333, 0.1667, 0.0702], ["Ga", 0.0, 0.5, 0.1126], ["Ga", 0.1667, 0.8333, 0.1126], ["Ga", 0.0, 0.0, 0.1126], ["Ga", 0.1667, 0.3333, 0.1126], ["Ga", 0.3333, 0.6667, 0.1126], ["Ga", 0.3333, 0.1667, 0.1126], ["Ga", 0.5, 0.5, 0.1126], ["Ga", 0.6667, 0.8333, 0.1126], ["Ga", 0.5, 0.0, 0.1126], ["Ga", 0.6667, 0.3333, 0.1126], ["Ga", 0.8333, 0.6667, 0.1126], ["Ga", 0.8333, 0.1667, 0.1126], ["N", 0.1667, 0.6667, 0.1265], ["N", 0.3333, 1.0, 0.1265], ["N", 0.1667, 0.1667, 0.1265], ["N", 0.3333, 0.5, 0.1265], ["N", 0.5, 0.8333, 0.1265], ["N", 0.5, 0.3333, 0.1265], ["N", 0.6667, 0.6667, 0.1265], ["N", 0.8333, 1.0, 0.1265], ["N", 0.6667, 0.1667, 0.1265], ["N", 0.8333, 0.5, 0.1265], ["N", 0.0, 0.8333, 0.1265], ["N", 1.0, 0.3333, 0.1265], ["Ga", 0.1667, 0.6667, 0.1689], ["Ga", 0.3333, 1.0, 0.1689], ["Ga", 0.1667, 0.1667, 0.1689], ["Ga", 0.3333, 0.5, 0.1689], ["Ga", 0.5, 0.8333, 0.1689], ["Ga", 0.5, 0.3333, 0.1689], ["Ga", 0.6667, 0.6667, 0.1689], ["Ga", 0.8333, 1.0, 0.1689], ["Ga", 0.6667, 0.1667, 0.1689], ["Ga", 0.8333, 0.5, 0.1689], ["Ga", 0.0, 0.8333, 0.1689], ["Ga", 1.0, 0.3333, 0.1689], ["N", 0.0, 0.5, 0.1827], ["N", 0.1667, 0.8333, 0.1827], ["N", 0.0, 0.0, 0.1827], ["N", 0.1667, 0.3333, 0.1827], ["N", 0.3333, 0.6667, 0.1827], ["N", 0.3333, 0.1667, 0.1827], ["N", 0.5, 0.5, 0.1827], ["N", 0.6667, 0.8333, 0.1827], ["N", 0.5, 0.0, 0.1827], ["N", 0.6667, 0.3333, 0.1827], ["N", 0.8333, 0.6667, 0.1827], ["N", 0.8333, 0.1667, 0.1827], ["Ga", 0.0, 0.5, 0.2252], ["Ga", 0.1667, 0.8333, 0.2252], ["Ga", 0.0, 0.0, 0.2252], ["Ga", 0.1667, 0.3333, 0.2252], ["Ga", 0.3333, 0.6667, 0.2252], ["Ga", 0.3333, 0.1667, 0.2252], ["Ga", 0.5, 0.5, 0.2252], ["Ga", 0.6667, 0.8333, 0.2252], ["Ga", 0.5, 0.0, 0.2252], ["Ga", 0.6667, 0.3333, 0.2252], ["Ga", 0.8333, 0.6667, 0.2252], ["Ga", 0.8333, 0.1667, 0.2252], ["N", 0.1667, 0.6667, 0.239], ["N", 0.3333, 1.0, 0.239], ["N", 0.1667, 0.1667, 0.239], ["N", 0.3333, 0.5, 0.239], ["N", 0.5, 0.8333, 0.239], ["N", 0.5, 0.3333, 0.239], ["N", 0.6667, 0.6667, 0.239], ["N", 0.8333, 1.0, 0.239], ["N", 0.6667, 0.1667, 0.239], ["N", 0.8333, 0.5, 0.239], ["N", 0.0, 0.8333, 0.239], ["N", 1.0, 0.3333, 0.239], ["H", 0.3333, 1.0, 0.2612], ["H", 0.1667, 0.1667, 0.2612], ["H", 0.3333, 0.5, 0.2612], ["H", 0.5, 0.8333, 0.2612], ["H", 0.6667, 0.6667, 0.2612], ["H", 0.6667, 0.1667, 0.2612], ["H", 0.8333, 0.5, 0.2612], ["H", 0.0, 0.8333, 0.2612], ["H", 1.0, 0.3333, 0.2612], ["N", 0.3083, 0.8436, 0.9113], ["Hf", 0.9706, 0.6267, 0.8471], ["Hf", 0.7682, 0.0044, 0.6753], ["O", 0.0991, 0.1081, 0.8565], ["Al", 0.3533, 0.5073, 0.9431], ["O", 0.1559, 0.6409, 0.8271], ["O", 0.1702, 0.8104, 0.7777], ["O", 0.7728, 0.4375, 0.6944], ["O", 0.5844, 0.6904, 0.7523], ["O", 0.0031, 0.5068, 0.6438], ["O", 0.5154, 0.5537, 0.8637], ["O", 0.8176, 0.5993, 0.8782], ["O", 0.512, 0.5533, 0.9626], ["Al", 0.3526, 0.9311, 0.7787], ["Al", 0.3219, 0.765, 0.8406], ["Hf", 0.6277, 0.0906, 0.7277], ["Al", 0.3365, 0.4686, 0.6684], ["O", 0.7939, 0.2988, 0.7975], ["Hf", 0.0062, 0.3434, 0.8957], ["Hf", 0.1398, 0.6504, 0.6732], ["N", 0.903, 0.6628, 0.8112], ["Hf", 0.1723, 0.6689, 0.9351], ["O", 0.3469, 0.9307, 0.8544], ["O", 0.67, 0.8574, 0.9623], ["O", 0.5922, 0.9175, 0.7034], ["O", 0.3551, 0.2418, 0.7563], ["O", 0.8521, 0.3699, 0.9117], ["Al", 0.6469, 0.9943, 0.9449], ["O", 0.2751, 0.304, 0.6922], ["O", 0.4006, 0.612, 0.8032], ["Al", 0.4885, 0.0281, 0.8301], ["Al", 0.8346, 0.3293, 0.9487], ["Al", 0.4727, 0.7817, 0.6755], ["O", 0.482, 0.9998, 0.6454], ["O", 0.4961, 0.4956, 0.6502], ["O", 0.7914, 0.1586, 0.9593], ["O", 0.2331, 0.3437, 0.9627], ["O", 0.2534, 0.4221, 0.8542], ["O", 0.8878, 0.9551, 0.6979], ["Al", 0.3502, 0.5307, 0.8857], ["Hf", 0.7555, 0.4653, 0.7975], ["Al", 0.1814, 0.1633, 0.6643], ["N", 0.6624, 0.0827, 0.8404], ["O", 0.8015, 0.6686, 0.962], ["O", 0.8914, 0.8217, 0.7589], ["Hf", 0.2109, 0.3092, 0.7661], ["Hf", 0.102, 0.251, 0.833], ["Al", 0.7378, 0.6804, 0.7419], ["O", 0.1685, 0.5307, 0.9021], ["O", 0.3103, 0.6246, 0.6501], ["O", 0.0048, 0.6728, 0.92], ["O", 0.8173, 0.4277, 0.8409], ["O", 0.1938, 0.325, 0.6467], ["N", 0.8101, 0.8781, 0.8534], ["O", 0.7784, 0.6835, 0.7046], ["O", 0.9034, 0.1164, 0.8118], ["Hf", 0.8819, 0.9924, 0.7754], ["Hf", 0.1993, 0.5967, 0.7825], ["O", 0.2013, 0.8344, 0.9625], ["O", 0.7125, 0.3817, 0.9573], ["Al", 0.0084, 0.8076, 0.7862], ["O", 0.6956, 0.3705, 0.6464], ["O", 0.1055, 0.3882, 0.794], ["O", 0.0217, 0.4693, 0.697], ["O", 0.3189, 0.3923, 0.912], ["Hf", 0.1852, 0.1803, 0.9326], ["O", 0.6166, 0.9478, 0.9093], ["Al", 0.5224, 0.7679, 0.7842], ["Hf", 0.907, 0.2772, 0.7666], ["Hf", 0.7092, 0.6956, 0.8738], ["Al", 0.4083, 0.24, 0.7939], ["O", 0.0189, 0.0164, 0.6487], ["O", 0.8384, 0.6922, 0.6503], ["O", 0.9591, 0.2987, 0.8539], ["N", 0.6295, 0.8382, 0.6516], ["O", 0.8481, 0.1774, 0.6452], ["O", 0.4966, 0.0024, 0.9589], ["Hf", 0.8487, 0.3422, 0.668], ["Hf", 0.673, 0.5245, 0.6741], ["O", 0.994, 0.477, 0.9607], ["Hf", 0.9702, 0.8495, 0.6814], ["O", 0.0316, 0.2045, 0.9137], ["O", 0.3337, 0.1389, 0.9593], ["O", 0.422, 0.8612, 0.8079], ["O", 0.7744, 0.5488, 0.7557], ["Al", 0.8009, 0.2607, 0.8353], ["N", 0.557, 0.4077, 0.8066], ["O", 0.3195, 0.1468, 0.6466], ["O", 0.4164, 0.616, 0.6963], ["O", 0.7096, 0.6775, 0.916], ["O", 0.6857, 0.8721, 0.7996], ["O", 0.1818, 0.0282, 0.6916], ["O", 0.1536, 0.822, 0.6491], ["O", 0.0324, 0.7117, 0.7016], ["Al", 0.6639, 0.7032, 0.9503], ["O", 0.7503, 0.0662, 0.7578], ["O", 0.5414, 0.4333, 0.7081], ["O", 0.2445, 0.0424, 0.9104], ["O", 0.4424, 0.6544, 0.9157], ["O", 0.327, 0.8089, 0.6876], ["O", 0.0415, 0.0472, 0.9595], ["O", 0.0219, 0.5129, 0.7601], ["Al", 0.4216, 0.64, 0.7338], ["O", 0.0746, 0.84, 0.8616], ["Hf", 0.3407, 0.9921, 0.6711], ["Al", 0.4528, 0.811, 0.9007], ["Al", 0.748, 0.9794, 0.8321], ["Hf", 0.3953, 0.2456, 0.7138], ["O", 0.2722, 0.4963, 0.7491], ["Al", 0.2333, 0.9191, 0.8845], ["Hf", 0.8124, 0.5613, 0.9251], ["O", 0.2934, 0.619, 0.9617], ["O", 0.0173, 0.9518, 0.805], ["O", 0.7723, 0.1754, 0.6945], ["O", 0.7849, 0.3092, 0.74], ["O", 0.4594, 0.031, 0.7513], ["O", 0.3861, 0.7503, 0.7587], ["Al", 0.3269, 0.9859, 0.9413], ["Al", 0.9964, 0.9375, 0.8447], ["N", 0.2716, 0.28, 0.8071], ["Hf", 0.4238, 0.4706, 0.8254], ["Hf", 0.9075, 0.5264, 0.726], ["O", 0.4013, 0.7164, 0.8664], ["N", 0.0206, 0.1712, 0.7553], ["O", 0.4822, 0.136, 0.6993], ["O", 0.4077, 0.0859, 0.8038]]}, "structure_after_r2scan": {"lattice_angstrom": [[9.567, 5.524, 0.0], [-9.567, 5.524, 0.0], [0.0, 0.0, 46.137]], "sites_fractional": [["Ga", 0.9994, 0.4995, 0.6045], ["Ga", 0.1647, 0.8313, 0.608], ["Ga", 0.0001, 0.9995, 0.6083], ["Ga", 0.1671, 0.3305, 0.6073], ["Ga", 0.3312, 0.6602, 0.609], ["Ga", 0.3332, 0.1634, 0.6069], ["Ga", 0.4989, 0.4974, 0.6089], ["Ga", 0.6579, 0.8286, 0.6121], ["Ga", 0.4996, 0.9976, 0.6065], ["Ga", 0.6678, 0.3342, 0.607], ["Ga", 0.8341, 0.6688, 0.6094], ["Ga", 0.834, 0.163, 0.6057], ["N", 0.1691, 0.6672, 0.5942], ["N", 0.3302, 0.9961, 0.5934], ["N", 0.1658, 0.1639, 0.5935], ["N", 0.3342, 0.4977, 0.5942], ["N", 0.4948, 0.8276, 0.5942], ["N", 0.4995, 0.332, 0.5944], ["N", 0.6654, 0.6653, 0.5958], ["N", 0.8298, 0.9926, 0.5948], ["N", 0.6673, 0.1668, 0.5936], ["N", 0.8335, 0.5036, 0.5934], ["N", 0.9994, 0.8324, 0.5947], ["N", 0.0018, 0.3322, 0.5932], ["Ga", 0.1685, 0.6679, 0.5518], ["Ga", 0.3327, 0.9993, 0.5516], ["Ga", 0.1663, 0.1661, 0.5517], ["Ga", 0.3339, 0.5002, 0.552], ["Ga", 0.4997, 0.8321, 0.5523], ["Ga", 0.4998, 0.3336, 0.552], ["Ga", 0.6666, 0.6672, 0.553], ["Ga", 0.8323, 0.9976, 0.5524], ["Ga", 0.6665, 0.1668, 0.5515], ["Ga", 0.8329, 0.5013, 0.5515], ["Ga", 0.9997, 0.8331, 0.5522], ["Ga", 0.0007, 0.3329, 0.5512], ["N", 0.0, 0.5, 0.538], ["N", 0.1667, 0.8333, 0.538], ["N", 0.0, 0.0, 0.538], ["N", 0.1667, 0.3333, 0.538], ["N", 0.3333, 0.6667, 0.538], ["N", 0.3333, 0.1667, 0.538], ["N", 0.5, 0.5, 0.538], ["N", 0.6667, 0.8333, 0.538], ["N", 0.5, 0.0, 0.538], ["N", 0.6667, 0.3333, 0.538], ["N", 0.8333, 0.6667, 0.538], ["N", 0.8333, 0.1667, 0.538], ["Ga", 0.0, 0.5, 0.4955], ["Ga", 0.1667, 0.8333, 0.4955], ["Ga", 0.0, 0.0, 0.4955], ["Ga", 0.1667, 0.3333, 0.4955], ["Ga", 0.3333, 0.6667, 0.4955], ["Ga", 0.3333, 0.1667, 0.4955], ["Ga", 0.5, 0.5, 0.4955], ["Ga", 0.6667, 0.8333, 0.4955], ["Ga", 0.5, 0.0, 0.4955], ["Ga", 0.6667, 0.3333, 0.4955], ["Ga", 0.8333, 0.6667, 0.4955], ["Ga", 0.8333, 0.1667, 0.4955], ["N", 0.1667, 0.6667, 0.4817], ["N", 0.3333, 1.0, 0.4817], ["N", 0.1667, 0.1667, 0.4817], ["N", 0.3333, 0.5, 0.4817], ["N", 0.5, 0.8333, 0.4817], ["N", 0.5, 0.3333, 0.4817], ["N", 0.6667, 0.6667, 0.4817], ["N", 0.8333, 1.0, 0.4817], ["N", 0.6667, 0.1667, 0.4817], ["N", 0.8333, 0.5, 0.4817], ["N", 0.0, 0.8333, 0.4817], ["N", 1.0, 0.3333, 0.4817], ["Ga", 0.1667, 0.6667, 0.4393], ["Ga", 0.3333, 1.0, 0.4393], ["Ga", 0.1667, 0.1667, 0.4393], ["Ga", 0.3333, 0.5, 0.4393], ["Ga", 0.5, 0.8333, 0.4393], ["Ga", 0.5, 0.3333, 0.4393], ["Ga", 0.6667, 0.6667, 0.4393], ["Ga", 0.8333, 1.0, 0.4393], ["Ga", 0.6667, 0.1667, 0.4393], ["Ga", 0.8333, 0.5, 0.4393], ["Ga", 0.0, 0.8333, 0.4393], ["Ga", 1.0, 0.3333, 0.4393], ["N", 0.0, 0.5, 0.4254], ["N", 0.1667, 0.8333, 0.4254], ["N", 0.0, 0.0, 0.4254], ["N", 0.1667, 0.3333, 0.4254], ["N", 0.3333, 0.6667, 0.4254], ["N", 0.3333, 0.1667, 0.4254], ["N", 0.5, 0.5, 0.4254], ["N", 0.6667, 0.8333, 0.4254], ["N", 0.5, 0.0, 0.4254], ["N", 0.6667, 0.3333, 0.4254], ["N", 0.8333, 0.6667, 0.4254], ["N", 0.8333, 0.1667, 0.4254], ["Ga", 0.0, 0.5, 0.383], ["Ga", 0.1667, 0.8333, 0.383], ["Ga", 0.0, 0.0, 0.383], ["Ga", 0.1667, 0.3333, 0.383], ["Ga", 0.3333, 0.6667, 0.383], ["Ga", 0.3333, 0.1667, 0.383], ["Ga", 0.5, 0.5, 0.383], ["Ga", 0.6667, 0.8333, 0.383], ["Ga", 0.5, 0.0, 0.383], ["Ga", 0.6667, 0.3333, 0.383], ["Ga", 0.8333, 0.6667, 0.383], ["Ga", 0.8333, 0.1667, 0.383], ["N", 0.1667, 0.6667, 0.3691], ["N", 0.3333, 1.0, 0.3691], ["N", 0.1667, 0.1667, 0.3691], ["N", 0.3333, 0.5, 0.3691], ["N", 0.5, 0.8333, 0.3691], ["N", 0.5, 0.3333, 0.3691], ["N", 0.6667, 0.6667, 0.3691], ["N", 0.8333, 1.0, 0.3691], ["N", 0.6667, 0.1667, 0.3691], ["N", 0.8333, 0.5, 0.3691], ["N", 0.0, 0.8333, 0.3691], ["N", 1.0, 0.3333, 0.3691], ["H", 0.3333, 1.0, 0.347], ["H", 0.1667, 0.1667, 0.347], ["H", 0.3333, 0.5, 0.347], ["H", 0.5, 0.8333, 0.347], ["H", 0.6667, 0.6667, 0.347], ["H", 0.6667, 0.1667, 0.347], ["H", 0.8333, 0.5, 0.347], ["H", 0.0, 0.8333, 0.347], ["H", 1.0, 0.3333, 0.347], ["Ga", 0.0019, 0.4984, 0.001], ["Ga", 0.1685, 0.8347, 0.0014], ["Ga", 0.0069, 0.0061, 0.9976], ["Ga", 0.1731, 0.3322, 0.0004], ["Ga", 0.3291, 0.6625, 0.0007], ["Ga", 0.3329, 0.1652, 0.9984], ["Ga", 0.4994, 0.5043, 0.0017], ["Ga", 0.6666, 0.8386, 0.0032], ["Ga", 0.4962, 0.0028, 0.9998], ["Ga", 0.6689, 0.3421, 0.9979], ["Ga", 0.8341, 0.6691, 0.0012], ["Ga", 0.831, 0.1643, 0.0006], ["N", 0.1648, 0.6654, 0.0147], ["N", 0.3341, 0.002, 0.0148], ["N", 0.1707, 0.1668, 0.0147], ["N", 0.3337, 0.5013, 0.0156], ["N", 0.4959, 0.8344, 0.0137], ["N", 0.5013, 0.336, 0.0122], ["N", 0.6677, 0.6712, 0.0151], ["N", 0.8374, 0.0031, 0.0138], ["N", 0.6659, 0.1716, 0.0131], ["N", 0.8355, 0.5025, 0.014], ["N", 0.0011, 0.8367, 0.0131], ["N", 0.0014, 0.3294, 0.0132], ["Ga", 0.1664, 0.6665, 0.0566], ["Ga", 0.3338, 0.0009, 0.0564], ["Ga", 0.1675, 0.1665, 0.0561], ["Ga", 0.3331, 0.5, 0.0569], ["Ga", 0.4985, 0.8334, 0.0563], ["Ga", 0.4999, 0.3329, 0.0554], ["Ga", 0.6668, 0.667, 0.0569], ["Ga", 0.8355, 0.0012, 0.0563], ["Ga", 0.6662, 0.1677, 0.0557], ["Ga", 0.8333, 0.5, 0.0562], ["Ga", 0.0003, 0.8346, 0.0558], ["Ga", 0.0007, 0.3326, 0.056], ["N", 0.0, 0.5, 0.0702], ["N", 0.1667, 0.8333, 0.0702], ["N", 0.0, 0.0, 0.0702], ["N", 0.1667, 0.3333, 0.0702], ["N", 0.3333, 0.6667, 0.0702], ["N", 0.3333, 0.1667, 0.0702], ["N", 0.5, 0.5, 0.0702], ["N", 0.6667, 0.8333, 0.0702], ["N", 0.5, 0.0, 0.0702], ["N", 0.6667, 0.3333, 0.0702], ["N", 0.8333, 0.6667, 0.0702], ["N", 0.8333, 0.1667, 0.0702], ["Ga", 0.0, 0.5, 0.1126], ["Ga", 0.1667, 0.8333, 0.1126], ["Ga", 0.0, 0.0, 0.1126], ["Ga", 0.1667, 0.3333, 0.1126], ["Ga", 0.3333, 0.6667, 0.1126], ["Ga", 0.3333, 0.1667, 0.1126], ["Ga", 0.5, 0.5, 0.1126], ["Ga", 0.6667, 0.8333, 0.1126], ["Ga", 0.5, 0.0, 0.1126], ["Ga", 0.6667, 0.3333, 0.1126], ["Ga", 0.8333, 0.6667, 0.1126], ["Ga", 0.8333, 0.1667, 0.1126], ["N", 0.1667, 0.6667, 0.1265], ["N", 0.3333, 1.0, 0.1265], ["N", 0.1667, 0.1667, 0.1265], ["N", 0.3333, 0.5, 0.1265], ["N", 0.5, 0.8333, 0.1265], ["N", 0.5, 0.3333, 0.1265], ["N", 0.6667, 0.6667, 0.1265], ["N", 0.8333, 1.0, 0.1265], ["N", 0.6667, 0.1667, 0.1265], ["N", 0.8333, 0.5, 0.1265], ["N", 0.0, 0.8333, 0.1265], ["N", 1.0, 0.3333, 0.1265], ["Ga", 0.1667, 0.6667, 0.1689], ["Ga", 0.3333, 1.0, 0.1689], ["Ga", 0.1667, 0.1667, 0.1689], ["Ga", 0.3333, 0.5, 0.1689], ["Ga", 0.5, 0.8333, 0.1689], ["Ga", 0.5, 0.3333, 0.1689], ["Ga", 0.6667, 0.6667, 0.1689], ["Ga", 0.8333, 1.0, 0.1689], ["Ga", 0.6667, 0.1667, 0.1689], ["Ga", 0.8333, 0.5, 0.1689], ["Ga", 0.0, 0.8333, 0.1689], ["Ga", 1.0, 0.3333, 0.1689], ["N", 0.0, 0.5, 0.1827], ["N", 0.1667, 0.8333, 0.1827], ["N", 0.0, 0.0, 0.1827], ["N", 0.1667, 0.3333, 0.1827], ["N", 0.3333, 0.6667, 0.1827], ["N", 0.3333, 0.1667, 0.1827], ["N", 0.5, 0.5, 0.1827], ["N", 0.6667, 0.8333, 0.1827], ["N", 0.5, 0.0, 0.1827], ["N", 0.6667, 0.3333, 0.1827], ["N", 0.8333, 0.6667, 0.1827], ["N", 0.8333, 0.1667, 0.1827], ["Ga", 0.0, 0.5, 0.2252], ["Ga", 0.1667, 0.8333, 0.2252], ["Ga", 0.0, 0.0, 0.2252], ["Ga", 0.1667, 0.3333, 0.2252], ["Ga", 0.3333, 0.6667, 0.2252], ["Ga", 0.3333, 0.1667, 0.2252], ["Ga", 0.5, 0.5, 0.2252], ["Ga", 0.6667, 0.8333, 0.2252], ["Ga", 0.5, 0.0, 0.2252], ["Ga", 0.6667, 0.3333, 0.2252], ["Ga", 0.8333, 0.6667, 0.2252], ["Ga", 0.8333, 0.1667, 0.2252], ["N", 0.1667, 0.6667, 0.239], ["N", 0.3333, 1.0, 0.239], ["N", 0.1667, 0.1667, 0.239], ["N", 0.3333, 0.5, 0.239], ["N", 0.5, 0.8333, 0.239], ["N", 0.5, 0.3333, 0.239], ["N", 0.6667, 0.6667, 0.239], ["N", 0.8333, 1.0, 0.239], ["N", 0.6667, 0.1667, 0.239], ["N", 0.8333, 0.5, 0.239], ["N", 0.0, 0.8333, 0.239], ["N", 1.0, 0.3333, 0.239], ["H", 0.3333, 1.0, 0.2612], ["H", 0.1667, 0.1667, 0.2612], ["H", 0.3333, 0.5, 0.2612], ["H", 0.5, 0.8333, 0.2612], ["H", 0.6667, 0.6667, 0.2612], ["H", 0.6667, 0.1667, 0.2612], ["H", 0.8333, 0.5, 0.2612], ["H", 0.0, 0.8333, 0.2612], ["H", 1.0, 0.3333, 0.2612], ["N", 0.3052, 0.8383, 0.9113], ["Hf", 0.9668, 0.6175, 0.847], ["Hf", 0.7687, 0.9997, 0.6756], ["O", 0.0964, 0.1018, 0.8569], ["Al", 0.3499, 0.5029, 0.9431], ["O", 0.1529, 0.6334, 0.8272], ["O", 0.1667, 0.8039, 0.7782], ["O", 0.7697, 0.4284, 0.6947], ["O", 0.5813, 0.6838, 0.7524], ["O", 0.0019, 0.5017, 0.6443], ["O", 0.5112, 0.5461, 0.8642], ["O", 0.8149, 0.5903, 0.8787], ["O", 0.5092, 0.5501, 0.9626], ["Al", 0.3495, 0.9245, 0.7788], ["Al", 0.3184, 0.7583, 0.8406], ["Hf", 0.6269, 0.0867, 0.7279], ["Al", 0.3355, 0.4626, 0.6686], ["O", 0.7899, 0.2896, 0.7979], ["Hf", 0.0058, 0.3396, 0.8952], ["Hf", 0.1386, 0.644, 0.6738], ["N", 0.8975, 0.653, 0.8114], ["Hf", 0.1691, 0.6649, 0.9352], ["O", 0.3418, 0.9231, 0.8544], ["O", 0.6669, 0.8537, 0.9621], ["O", 0.5915, 0.9134, 0.7032], ["O", 0.3516, 0.2349, 0.7563], ["O", 0.8524, 0.3659, 0.9115], ["Al", 0.6443, 0.9907, 0.9448], ["O", 0.2709, 0.2991, 0.6926], ["O", 0.3975, 0.6047, 0.8036], ["Al", 0.4847, 0.0224, 0.8303], ["Al", 0.8333, 0.3257, 0.9484], ["Al", 0.4722, 0.7752, 0.6757], ["O", 0.4821, 0.9991, 0.6453], ["O", 0.4945, 0.4899, 0.6502], ["O", 0.7889, 0.1551, 0.9594], ["O", 0.2302, 0.3393, 0.9627], ["O", 0.2481, 0.4146, 0.8546], ["O", 0.8851, 0.9443, 0.6979], ["Al", 0.3481, 0.5262, 0.8856], ["Hf", 0.7505, 0.4554, 0.7976], ["Al", 0.1806, 0.1592, 0.6646], ["N", 0.6579, 0.0755, 0.8412], ["O", 0.7969, 0.6646, 0.962], ["O", 0.8889, 0.8151, 0.7594], ["Hf", 0.2084, 0.3038, 0.7661], ["Hf", 0.0984, 0.2426, 0.8329], ["Al", 0.7352, 0.6745, 0.7424], ["O", 0.1666, 0.527, 0.9025], ["O", 0.3102, 0.6202, 0.6501], ["O", 0.0012, 0.6702, 0.9211], ["O", 0.8127, 0.4199, 0.841], ["O", 0.1939, 0.3204, 0.6465], ["N", 0.8063, 0.87, 0.8538], ["O", 0.7787, 0.6722, 0.7054], ["O", 0.8995, 0.1081, 0.8125], ["Hf", 0.8787, 0.9848, 0.7763], ["Hf", 0.1944, 0.5895, 0.7825], ["O", 0.2, 0.831, 0.9626], ["O", 0.7107, 0.3773, 0.9573], ["Al", 0.0044, 0.7998, 0.7868], ["O", 0.6952, 0.366, 0.6463], ["O", 0.1019, 0.3815, 0.7939], ["O", 0.019, 0.4646, 0.6977], ["O", 0.3159, 0.3877, 0.9121], ["Hf", 0.182, 0.176, 0.9323], ["O", 0.6124, 0.9437, 0.9093], ["Al", 0.5179, 0.7612, 0.7847], ["Hf", 0.9033, 0.2704, 0.7668], ["Hf", 0.7069, 0.6866, 0.8734], ["Al", 0.4043, 0.2338, 0.794], ["O", 0.0194, 0.0114, 0.6488], ["O", 0.8373, 0.6861, 0.6506], ["O", 0.9558, 0.2924, 0.854], ["N", 0.6291, 0.8334, 0.6518], ["O", 0.8451, 0.1715, 0.6453], ["O", 0.4946, 0.9991, 0.9589], ["Hf", 0.8479, 0.3362, 0.6686], ["Hf", 0.6702, 0.5155, 0.6744], ["O", 0.9916, 0.4728, 0.961], ["Hf", 0.9701, 0.8419, 0.6814], ["O", 0.0273, 0.1998, 0.9138], ["O", 0.3315, 0.1348, 0.9592], ["O", 0.4185, 0.8544, 0.8081], ["O", 0.769, 0.542, 0.7563], ["Al", 0.7966, 0.2529, 0.8357], ["N", 0.5532, 0.4009, 0.8071], ["O", 0.3173, 0.141, 0.6466], ["O", 0.4147, 0.6097, 0.6965], ["O", 0.7069, 0.6738, 0.9156], ["O", 0.6808, 0.866, 0.7999], ["O", 0.1859, 0.028, 0.6921], ["O", 0.1518, 0.8166, 0.6495], ["O", 0.0325, 0.7071, 0.7018], ["Al", 0.6602, 0.6994, 0.9497], ["O", 0.7493, 0.0608, 0.7578], ["O", 0.5355, 0.4207, 0.7075], ["O", 0.2429, 0.0386, 0.9102], ["O", 0.4394, 0.6495, 0.9159], ["O", 0.3272, 0.8035, 0.6875], ["O", 0.04, 0.0429, 0.9594], ["O", 0.0173, 0.5075, 0.7602], ["Al", 0.4184, 0.6336, 0.734], ["O", 0.069, 0.8307, 0.8622], ["Hf", 0.3412, 0.9866, 0.6713], ["Al", 0.45, 0.8057, 0.9007], ["Al", 0.7435, 0.972, 0.8328], ["Hf", 0.3872, 0.2334, 0.7139], ["O", 0.2676, 0.4905, 0.7488], ["Al", 0.2298, 0.9131, 0.8844], ["Hf", 0.8092, 0.5574, 0.9251], ["O", 0.2894, 0.6141, 0.9619], ["O", 0.013, 0.9427, 0.8059], ["O", 0.7763, 0.1709, 0.6955], ["O", 0.7796, 0.3036, 0.7406], ["O", 0.4584, 0.0237, 0.7517], ["O", 0.3825, 0.7431, 0.7589], ["Al", 0.3245, 0.982, 0.9411], ["Al", 0.993, 0.9305, 0.8455], ["N", 0.2685, 0.2738, 0.8072], ["Hf", 0.4195, 0.4631, 0.8259], ["Hf", 0.9021, 0.5219, 0.7263], ["O", 0.3978, 0.71, 0.8665], ["N", 0.0184, 0.1635, 0.7562], ["O", 0.4808, 0.1293, 0.6997], ["O", 0.4038, 0.0795, 0.8039]]}, "definitions": "The barrier for holes is the channel's valence edge less the insulator's, and that for electrons is the insulator's conduction edge less the channel's. By our own rule, the glass's valence edge passes over one filled level for every 20 anions, which in oxides usually puts it 0.2 to 0.7 eV under the highest, and with nitrogen can put it further. Its conduction edge passes over up to as many empty levels that are spread over fewer than ten atoms.", "run_times": ["r²SCAN and HSE06 on the channel's crystal (4 atoms): 11 s on 16 vCPUs (Intel Xeon).", "melt, quench and vibrations of the glass with PET-MAD, 6 runs (112 atoms): 1,191 to 1,265 s each on 4 vCPUs (Intel Xeon).", "r²SCAN relaxation of the glass in the DFT code, 6 runs (112 atoms): 150 to 450 s each on 16 vCPUs (AMD EPYC).", "levels of the glass in the DFT code, once with HSE06 and twice with dielectric-dependent PBE0, 6 runs (112 atoms): 351 to 1,227 s each on 16 vCPUs (AMD EPYC, Intel Xeon).", "melt and quench of the insulator on the channel with PET-MAD, 10 runs (294 atoms): 989 to 1,937 s each on 16 vCPUs (AMD EPYC, Intel Xeon).", "r²SCAN relaxation of the stack in the DFT code, 10 runs (384 atoms): 434 to 1,218 s each on 16 vCPUs (AMD EPYC, Intel Xeon)."]}